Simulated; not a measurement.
{"formula": "MoBr3", "space_group": "P6_3/mcm", "property": "orbital make-up of the electronic states", "method": {"name": "r²SCAN+U+rVV10 (U = 2.7 eV on Mo), with Löwdin's projections of the states", "program": "our DFT code", "known_error": "In our tests on eleven compounds of Cr to Ni, VASP's U, which acts on other orbitals than our DFT code's, gave the d states 1 to 9 points more of the valence edge, in one made the lowest empty state another band's, and moved the d states' centre up by up to 0.4 eV and the anion's p down by up to 0.6 in the five where those were compared, while another choice of orbitals often changes a share by 10 to 60% of itself."}, "notes": ["Our DFT code projects the states on free atoms' orbitals, made orthogonal by Löwdin's method, and our own script averages over energy, so counts and shares are approximate.", "A shell's centre is the mean energy of the middle 80% of its filled states, over all its element's atoms, and its marks are the means around their 10% and 90% points. Its count includes its share of the bonds, so a formally empty shell has one too.", "Energies are from the valence-band top, and states are counted down to −17 eV. A shell may have gaps between its marks, so its centre is a mean and needn't be a level. Weight in a distant band can pull a mark far out, and the centre too.", "The U lowers the filled states of the shell that it acts on and raises the empty ones, so these figures depend on its size.", "The shares of the highest filled and the lowest empty state are means over any states that are degenerate with them. Those within 0.3 eV can differ, since a flatter band nearby can outweigh that state.", "The rest of the states lies in shells that aren't named, such as most elements' outer s, or in no orbital, as between the atoms. Most metals' empty p shells aren't projected on, so their neighbours' counts and shares take in part of that weight.", "These states are calculated without spin–orbit coupling, which would split Br 4p.", "The remaining notes are on the crystal's structure and ground state.", "A real form can lie above another if it is made at high pressure or temperature. DFT can also misrank two forms, as r²SCAN puts rutile above anatase, and hcp Co above bcc.", "r²SCAN+U+rVV10 can choose the wrong magnetic order, or give one to a crystal that really has none."], "caution": "The crystal's structure or ground state is in some doubt; see the notes after the results.", "structure": {"cell": {"a": 6.557, "c": 6.422}, "sites": [["Mo", "2b", 0, 0, 0], ["Br", "6g", 0.3158, 0, 0.25]], "relaxed_in": "r²SCAN+U+rVV10 (U = 2.7 eV on Mo)", "starting_structure": "a calculated one from the Materials Project"}, "values": {"filled_shells": {"Mo 4d": {"electrons_per_atom": 4.7, "centre_eV": -2.49, "lower_mark_eV": null, "upper_mark_eV": -0.3}, "Br 4p": {"electrons_per_atom": 5.3, "centre_eV": -1.95, "lower_mark_eV": -3.7, "upper_mark_eV": -0.4}}, "shares_within_0.3_eV_of_the_valence_band_top_percent": {"Br 4p": 68, "Mo 4d": 31, "the rest": 1}, "shares_within_0.3_eV_of_the_conduction_band_bottom_percent": {"Mo 4d": 63, "Br 4p": 32, "the rest": 5}, "shares_of_the_highest_filled_state_percent": {"Br 4p": 77, "Mo 4d": 22, "the rest": 1}, "shares_of_the_lowest_empty_state_percent": {"Mo 4d": 64, "Br 4p": 32, "the rest": 4}}, "ground_state": {"method": "r²SCAN+U+rVV10", "program": "our DFT code", "energy_above_hull_meV_per_atom": 31, "magnetic_order": "antiferromagnetic"}, "notes_on_the_results": {"notes": ["Part of Mo 4d lies far down, among the s bands, which pull its lower mark down to −5.5 eV, so that isn't given as a value.", "The remaining notes are on the crystal's structure and ground state.", "The crystal's relaxation moved far from the starting structure.", "The crystal lies 31 meV per atom above another structure of this formula, one built by analogy with a form of CrBr₃, in space group R-3.", "A U works against bonds between atoms of Mo or W, and favours moments in their place. In this crystal, atoms of Mo or W have moments, and their polyhedra share edges or faces. Not all such neighbours really bond. But if these do, their moments, their couplings and the gap may be false, and a form with shorter bonds may be more stable.", "The gap in r²SCAN+U+rVV10 may be too narrow, but a U on Mo or W can also open a gap in a crystal that is really a metal."]}, "run_times": {"this_property": ["Our DFT code, r²SCAN+U+rVV10 single point with density of states (8 atoms, 100 k-points, 900-point k-mesh for the density of states, spin-polarised): 19 s on 16 vCPUs (AMD EPYC)."]}}